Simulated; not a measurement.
{"formula": "Na2Mg(CO3)2", "space_group": "R-3", "property": "the volume at which its energy is least, and the bulk modulus", "method": {"name": "AFQMC on the volume, starting from the crystal as relaxed in r²SCAN", "program": "Our DFT code; VASP 6.6.1", "by_quantity": ["bulk modulus: AFQMC, under hydrostatic pressure; in a supercell of 11 atoms, carried to the infinite crystal by the RPA", "volume: AFQMC; in a supercell of 11 atoms, carried to the infinite crystal by the RPA"], "in_general": "Auxiliary-field quantum Monte Carlo (AFQMC), without a constraint, in a supercell of up to 168 electrons, carried to the infinite crystal by Hartree–Fock and the random-phase approximation (RPA). It takes three volumes, without vibrations. For twelve simple crystals its volumes lay 0.9% above the measurements in Goldzak et al. (2022) on average, and r²SCAN's 1.2%. Its bulk moduli missed by 2% (at most 8%), and r²SCAN's by 3%. Our DFT code does the random walk, with harder atomic datasets than a ground state's, at their own cutoff. VASP gives Hartree–Fock and the RPA. Our own scripts choose the supercells, extrapolate in the basis and the k-mesh, and add the parts.", "caveats": ["Our DFT code calculated the energy by auxiliary-field quantum Monte Carlo (AFQMC) at 9.38, 10.36 and 11.45 Å³ per atom, in a supercell of 11 atoms at one k-point, with a basis made from PBEsol's orbitals. VASP carried it to the infinite crystal by the random-phase approximation (RPA) on Hartree–Fock orbitals. The cell's shape changes as it does under a slight pressure in r²SCAN. At each volume, r²SCAN relaxed the atoms.", "The errors are judged from the walk's noise, and from our tests on other crystals against measurements and in larger supercells."]}, "notes": ["Our DFT code calculated the energy by auxiliary-field quantum Monte Carlo (AFQMC) at 9.38, 10.36 and 11.45 Å³ per atom, in a supercell of 11 atoms at one k-point, with a basis made from PBEsol's orbitals. VASP carried it to the infinite crystal by the random-phase approximation (RPA) on Hartree–Fock orbitals. The cell's shape changes as it does under a slight pressure in r²SCAN. At each volume, r²SCAN relaxed the atoms.", "The errors are judged from the walk's noise, and from our tests on other crystals against measurements and in larger supercells. The curve's shape is r²SCAN's: the volume takes only its slope from AFQMC, and the bulk modulus its curvature too."], "structure": {"cell": {"a": 4.929, "c": 16.25}, "sites": [["Na", "6c", 0, 0, 0.1979], ["Mg", "3a", 0, 0, 0], ["C", "6c", 0, 0, 0.4097], ["O", "18f", 0.0432, 0.451, 0.2556]], "relaxed_in": "r²SCAN", "starting_structure": "a measured one from the Crystallography Open Database"}, "values": {"volume_by_AFQMC_in_Å³_per_atom": 10.36, "correction_by_AFQMC_to_the_volume_in_%": 0, "bulk_modulus_by_AFQMC_in_GPa": 70}, "notes_on_the_results": {"notes": ["Volume by AFQMC: 10.36 ± 0.13 Å³ per atom, with the atoms at rest, which is all but the same as r²SCAN's 10.36.", "Bulk modulus by AFQMC: 70 ± 8 GPa, at that volume. On the same path r²SCAN gives 68 GPa, at its own volume.", "From the smallest volume to the largest, AFQMC's energy changes by −6 meV per atom, and r²SCAN's by −6. Of AFQMC's, Hartree–Fock gives −24, the RPA's correlation 25 and the walk −8.", "Found in the same way, and set against r²SCAN's, the volume with Hartree–Fock alone is about 2% larger, and with the RPA on Hartree–Fock orbitals it is about 1% smaller."], "on_the_method": {"uncertainty_of_the_calculation": {"bulk modulus": "8.0 GPa", "volume": "0.13 Å³ per atom"}}}, "run_times": {"this_calculation": ["Our DFT code, PBEsol ground state (11 atoms, 3×3×3 k-mesh): 2 s on 4 vCPUs (Intel Xeon).", "Our DFT code, r²SCAN relaxation in a fixed cell, 5 runs (11 atoms, 432 k-points): from 6 s (4 steps) to 22 s (6 steps) on 16 vCPUs, summing to 53 s.", "Our DFT code, free-projection AFQMC energy with its PBEsol orbitals, 3 runs (11 atoms, 1 k-point, 60 correlated electrons, 195 orbitals): from 5.8 min (statistical error of 0.6 meV per atom) to 9.6 min (statistical error of 0.7 meV per atom) on 32 vCPUs (AMD EPYC), summing to 23 min."]}}